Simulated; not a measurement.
{"film": "amorphous In–Ga–Zn oxide (In:Ga:Zn = 1:1:4)", "defect": "a doubly ionised oxygen vacancy", "series": "Oxygen vacancies in whole cells of amorphous In–Ga–Zn oxides, from film to film", "method": "Plane-wave PAW DFT in our DFT code, at the one k-point (¼, ¼, ¼) and at the film's own fixed lattice. r²SCAN found the structures, with the middle of a smooth cutoff at 330 eV in the searches and then at 540 eV. HSE06, DD-PBE0 and HISS are single points at those structures, at 510 eV. DD-PBE0 has 1/ε∞ = 0.272 of exact exchange, by the film's calculated ε∞, and HISS is a double range-separated hybrid. An even number of electrons was relaxed without spin, and then tested for a lower magnetic state in r²SCAN, but not in the hybrids. \"HSE06, relaxed\" has each structure converged again in HSE06. The search alone was at the k-point (½, ½, ½). A site is named by the metals about its O in the perfect film. A vacancy's site is the O's place that is left over when all O are matched to those by the least movement. The vacancy was relaxed at every O, and again with each near O halfway into it. Further starts came from a learned potential, which relaxed nine hard shakes at every O, and annealed the 16 lowest sites for 16 ps at up to 900 K. The neutral vacancy was relaxed at every O and about the lowest ionised forms, with metals drawn together, but had no anneal of its own, which may raise the level. A neutral form counts only if it keeps its electrons, though one that gives them to the conduction band may lie lower. A minimum or a hop wasn't kept if its atoms that move over 0.5 Å (16 or more, for a neutral form) form a chain across the cell, and so join their own images. A glass can relax for good when it's disturbed. So at low or limiting minima the defect was undone and the film relaxed, and any gain of over 0.05 eV was added back there, and at each minimum that is nearer to that film than to the first. That test can miss a gain, so a low site may still owe some of its depth to one. It can also find a gain that a form hadn't taken, which puts that form too high. A vacancy's O was put back in its own place and in other holes, 24 of them for the lowest sites. A minimum's chain across the cell was counted from the first film. But once the search had ended, up to two refused minima of charge +2 were tested further, if they lay over 0.05 eV under the lowest and had no chain as counted from a film that had relaxed for good. Each was kept if it stayed that low after more tests for a gain, and also after allowing for its change against plain vacancies in a cell four times as large. A gain that those tests found was also added back at any kept minimum that is nearer to its film than to every earlier one. The table's energies are r²SCAN single points at 540 eV on the search's structures. An O's lowest minimum may also be one that the search for hops came upon, and the low sites were searched hardest. The cell's lowest were relaxed again at 540 eV. A linear fit of ours, of the hybrids' energies to interatomic distances, then picked any further minima of charge +2 that a hybrid might put under the lowest, and up to three of those were converged too. One was passed over if it lay in another relaxed film, or if its own or a neighbour's undoing showed a gain in r²SCAN, or by that fit one of over half its depth in a hybrid. No value is the fit's. A formation energy has the Fermi level at the same method's conduction edge, with the atoms at rest, counts O from ½O₂ and H from ½H₂, and has Kumagai and Oba's correction for a charge's images, as the mean over the cell's converged structures at that charge. The level is the Fermi level at which the lowest forms that were found at the two charges tie, wherever they lie in the cell. It's counted from that edge, so one in the gap is negative. Lengths, charges and harmonic wavenumbers are r²SCAN's. In, Ga and Zn count as bonded to O within 2.65, 2.35 and 2.5 Å, and to H within 2.45, 2.2 and 2.25. A bond to O is broken or made if it passes that by 0.15 Å on both sides.", "film's_making": "The film is modelled by 6 cubic, periodic and stoichiometric cells of 156 atoms, with no surface and no hydrogen of their own. A learned potential cooled each from a melt, at 10 K/ps from 1,900 to 700 K, at no pressure. 2 more of this film's cells were dropped for beginning to crystallise. r²SCAN relaxed the cells to zero pressure, though a cube keeps a shear stress of about 1 GPa, and aged them: it put a vacancy (neutral, and +2) or a proton at each O, or a hydride beside each metal atom, relaxed, undid that and relaxed again, and kept any form that was over 0.04 eV lower with no O–O or metal–metal bond. A wider search can still find lower ones. A sputtered or ALD film isn't made so, and its structure may differ.", "known_errors": "In six cells of different compositions, r²SCAN's search for the ionised vacancy went on with more starts at every O, about 65% more hops and a longer anneal at 1,000 K, which lowered the lowest site in two, by 0.05 and 0.15 eV (2 and 10% of the long-range barrier). None of those cells was of lowered density. A minimum that is nearer to several relaxed films than to the first takes the greatest of their gains, which may be too much. At the search's own sites every method takes r²SCAN's gain, which the lowest has in about a third of the cells. Some of a site's depth in a hybrid may be a gain of the film's that r²SCAN lacks. The remaining tests were of defects at single sites in such films. Forms in five compositions were relaxed again in cells eight times as large, in r²SCAN at the lower cutoff and with no new search. Some bare vacancies then gave their electrons to the band, and fell by 0.4 to 1.5 eV (30% of r²SCAN's gap or more), so the small cell can hold forms that a film wouldn't. They were all three neutral ones whose filled level lay within 0.3 eV of the conduction edge, three of 13 from there to 0.7, and seven of nine at +1 within 0.6, but none of 13 deeper forms. With electrons kept at the defect, 39 levels moved by 0.05 eV (root mean square; 4% of that gap), and 81 formation energies by 0.06, but 20 others, in which more than five atoms move over 0.5 Å, by 0.18 (15%). At the same structures, 16 r²SCAN levels differed in VASP by 0.04 eV, and 40 formation energies by 0.07 (root mean squares; 3 and 5% of the gap). From each method's conduction edge, 29 levels lay on average 0.57 eV higher in r²SCAN than in the RPA with G₀W₀'s edge, and 0.40 higher in HSE06 (19 and 14% of G₀W₀'s gap). DD-PBE0's and HISS's differed from the RPA's by 2 and 5% of it (root mean squares), though their gaps are 17% wider.", "lab_check": "We found no measured thermodynamic level or formation energy of this defect in an amorphous film, so those and their trends with composition are unchecked. In crystalline ZnO, each method makes the vacancy deep, with no stable +1 charge, as is observed. Its filled level's depth there was 32% (1.0 eV) less than its absorption peak's energy in HSE06, which misses our bar of 0.8 eV, and 9 to 11% less in DD-PBE0 and HISS. With no bar set, 53 neutral vacancies' filled levels in amorphous InGaZnO₄ were compared with the mean optical depths of states in two sorts of transistor, which were put down to vacancies only by comparison with DFT. On average HSE06's were 17 and 31% too shallow, DD-PBE0's 36 and 13% too deep, and HISS's within 15%. HSE06's gap of amorphous InGaZnO₄ is 21% under measured ones, and DD-PBE0's and HISS's are 8 to 9% over.", "cell": {"name": "cell 4", "atoms": "In12 Ga12 Zn48 O84", "side_Å": 12.52, "film's_density_g/cm³": 5.7, "defects_per_cm³": "5e+20"}, "table_in_r²SCAN": {"columns": "the O that was taken out and its metals; after a plain relaxation, the O whose place is vacant, the furthest move of an atom in Å and the energy; and the energy of the lowest minimum that was found with the first O's place vacant. Energies are in eV, over the table's lowest.", "rows": ["72 GaZn3 72 0.8 1.93 1.93", "73 InZn3 73 0.6 2.03 2.03", "74 GaZn2 74 1.1 1.67 0.98", "75 Ga2Zn 94 1.6 0.72 0.17", "76 In2GaZn 76 0.9 1.68 1.39", "77 InZn2 77 0.7 1.58 1.58", "78 GaZn3 128 1.8 1.89 none", "79 InGaZn2 79 1.0 1.32 1.32", "80 InZn3 80 1.1 1.49 0.81", "81 Zn4 81 0.5 0.61 0.00", "82 In3Zn 82 0.7 1.03 1.03", "83 InGaZn 83 1.4 2.03 2.03", "84 InGaZn 84 1.0 0.94 0.65", "85 InGaZn 85 0.9 2.19 2.19", "86 InZn3 86 0.5 1.59 1.29", "87 Zn3 87 0.8 1.63 1.63", "88 InGa2 88 0.5 2.29 2.07", "89 In2Zn2 89 0.6 0.86 0.59", "90 In2GaZn 90 0.8 3.05 2.49", "91 Zn4 91 0.8 1.70 1.70", "92 Ga2Zn2 92 1.4 2.05 2.05", "93 GaZn3 93 0.7 1.83 1.77", "94 GaZn3 94 1.1 0.95 0.44", "95 GaZn2 95 0.9 1.65 1.61", "96 InGaZn2 96 0.8 1.66 1.60", "97 In2GaZn 97 0.9 0.80 0.47", "98 GaZn3 98 0.6 2.93 2.93", "99 Zn4 99 0.6 0.46 0.24", "100 GaZn3 100 1.1 1.52 1.50", "101 Zn4 101 0.7 1.59 1.59", "102 InGaZn 102 0.6 1.88 1.65", "103 InZn3 103 0.9 1.77 1.32", "104 InZn3 104 1.4 1.65 1.65", "105 Zn4 105 1.0 0.51 0.49", "106 InZn3 106 0.6 0.95 0.80", "107 Zn4 107 1.2 1.15 1.15", "108 Zn4 108 1.1 1.11 0.88", "109 GaZn3 109 1.2 2.49 2.49", "110 InZn3 110 1.1 0.34 0.34", "111 In2GaZn 111 0.7 2.81 2.81", "112 Zn4 112 0.8 1.62 1.62", "113 In2Zn2 113 0.7 1.55 1.54", "114 InZn3 114 0.4 1.26 1.26", "115 GaZn2 115 1.0 2.31 2.09", "116 InGaZn2 116 0.9 2.26 1.95", "117 Zn4 117 0.7 1.58 1.38", "118 GaZn2 118 1.3 2.26 1.75", "119 Ga2Zn2 119 1.1 1.64 1.64", "120 In2Zn2 120 0.5 2.59 2.59", "121 GaZn3 121 1.0 2.37 2.15", "122 InZn3 122 1.0 1.37 1.21", "123 InGaZn 123 1.3 1.69 1.69", "124 GaZn2 124 1.0 1.51 1.51", "125 InZn3 125 0.5 1.61 1.33", "126 InGaZn2 126 1.1 2.96 2.25", "127 In2Zn 127 0.8 1.84 1.84", "128 InZn3 128 0.9 1.02 1.02", "129 Zn4 129 0.8 2.09 2.09", "130 InZn2 130 0.9 1.20 1.09", "131 GaZn2 131 1.4 1.35 1.28", "132 In3Zn 132 0.7 1.94 1.93", "133 Zn4 133 0.9 1.27 0.61", "135 InGaZn2 135 0.8 2.22 2.22", "136 InZn3 136 0.7 1.42 1.18", "137 InZn3 137 1.2 1.40 1.40", "138 Ga2Zn2 94 2.5 0.59 none", "139 InZn3 139 0.7 1.21 0.61", "140 GaZn2 140 0.9 1.56 1.56", "141 In3Zn 141 0.5 2.03 2.03", "142 InGaZn 142 1.3 0.99 0.99", "143 In2GaZn 143 0.8 0.44 0.24", "144 GaZn2 144 0.8 1.58 0.82", "145 InGaZn2 145 0.9 1.70 0.36", "146 In3Zn 146 0.5 2.22 2.22", "147 GaZn3 147 0.9 2.15 2.15", "148 InZn3 148 1.0 1.02 0.99", "149 In2Zn2 149 0.6 1.68 1.68", "150 InZn3 150 1.2 1.48 1.48", "151 In2Zn 151 0.6 1.96 1.65", "152 InGaZn 152 0.7 1.43 1.40", "153 GaZn2 153 0.4 1.97 1.53", "154 Zn4 154 1.2 1.72 1.54", "155 GaZn3 100 1.6 1.57 2.06"], "after_a_plain_relaxation": {"mean_eV": 1.62, "standard_deviation_eV": 0.58, "mean_by_metals_eV": {"Zn4": "1.28 at 12 sites", "InZn3": "1.35 at 16 sites", "Ga2Zn2": "1.42 at 3 sites", "InGaZn": "1.59 at 7 sites", "In2Zn2": "1.67 at 4 sites", "In2GaZn": "1.76 at 5 sites", "GaZn2": "1.76 at 9 sites", "In3Zn": "1.80 at 4 sites", "GaZn3": "1.96 at 10 sites", "InGaZn2": "2.08 at 7 sites"}}}, "cell's_gap_eV": {"r²SCAN": 1.25, "HSE06": 2.41, "DD-PBE0": 3.32, "HISS": 3.31, "HSE06, relaxed": 2.46}, "lowest_at_charge_+2": [{"site": "O 81 (Zn4)", "its_metals_in_the_perfect_film_(and_how_many_O_each_has)": "Zn at 1.93 Å (4 O), Zn at 1.98 Å (4 O), Zn at 2.00 Å (5 O), Zn at 2.04 Å (4 O)", "film's_change": {"furthest_move": "Zn by 2.12 Å", "move_over_0.5_Å": "10 Zn, 12 O, 1 Ga and 1 In", "bonds_broken": "3 In–O, 1 Ga–O and 18 Zn–O", "bonds_made": "1 In–O, 1 Ga–O and 16 Zn–O"}, "formation_energy_eV": {"r²SCAN": 2.2}, "notes": ["The site and the change that are given are counted from the first film, by which this form spans the cell. It lies nearer to a film that has itself relaxed, in which it's the vacancy of an O on InGaZn, 5.4 Å from that site, and moves 5 atoms by over 0.5 Å. It was kept after the search had ended, so no hop from it or neutral form about it was tried, and the barrier and D take the search's way across, which wasn't sought in its own film.", "In r²SCAN at the search's settings it lies 0.15 eV (10% of the long-range barrier) under the lowest site that the search kept. Relaxed again in a cell four times as large, where its form may change, it rises by 0.03 eV (2%) against plain vacancies, which isn't included.", "Its own film has gained 0.60 eV in the search's r²SCAN, and at the higher cutoffs 0.63 eV in r²SCAN, 0.72 eV in HSE06, 0.71 eV in DD-PBE0 and 0.71 eV in HISS. Each method had its own gain added back, with HSE06's for relaxed HSE06. A further 0.23 eV was added in every method, for a lower film that its own or another minimum's test found. For D that gain is a free energy, with both films' vibrations, and is never under zero. The search's own sites lack those corrections, so their shares of the time don't quite compare, and for D at the edge the neutral form has the vibrations of the lowest of them."]}, {"site": "O 75 (Ga2Zn)", "its_metals_in_the_perfect_film_(and_how_many_O_each_has)": "Ga at 1.84 Å (4 O), Ga at 1.87 Å (4 O), Zn at 2.02 Å (4 O)", "film's_change": {"furthest_move": "O by 1.88 Å", "move_over_0.5_Å": "5 O, 4 Zn and 1 In", "bonds_broken": "3 In–O and 4 Zn–O", "bonds_made": "1 In–O, 2 Ga–O and 6 Zn–O"}, "atoms_within_3.5_Å_xyz": "O -0.73 0.37 1.64; Ga 1.13 -1.07 -1.03; O 0.97 -1.56 0.77; O 0.71 0.53 -1.98; Ga -0.73 -1.45 1.53; Zn 0.83 1.46 1.77; Zn -0.75 1.84 -1.98; O 0.22 -2.53 -1.63; O 2.96 -0.88 -1.04; O -2.33 -2.29 0.82; O 2.72 0.78 1.83; Zn -2.55 0.88 2.11; Zn 2.34 -1.16 2.22; O -2.39 2.25 -1.16; O 1.34 3.14 0.74", "formation_energy_eV": {"r²SCAN": 2.34, "HSE06": 2.53, "DD-PBE0": 3.32, "HISS": 3.44, "HSE06, relaxed": 2.56}}, {"site": "O 99 (Zn4)", "its_metals_in_the_perfect_film_(and_how_many_O_each_has)": "Zn at 1.96 Å (4 O), Zn at 1.98 Å (4 O), Zn at 2.02 Å (4 O), Zn at 2.07 Å (5 O)", "film's_change": {"furthest_move": "Zn by 1.69 Å", "move_over_0.5_Å": "5 Zn, 1 Ga, 5 O and 1 In", "bonds_broken": "1 In–O, 1 Ga–O and 6 Zn–O", "bonds_made": "1 Ga–O and 7 Zn–O"}, "notes": ["Here or in a minimum beside it the film itself has relaxed for good, for which 0.34 eV, from the search, was added to every method's energy."]}], "lowest_at_charge_0,_from_204_starts": [{"site": "O 127 (In2Zn)", "trapped_electrons": {"of_the_highest_filled_level": "In with 3 O has 13% (and gains 0.58 e), In with 3 O has 13% (and gains 0.59 e)", "closest_of_those_metals": "In–In at 2.77 Å, against 3.44 in the perfect film"}, "film's_change": {"furthest_move": "Zn by 1.24 Å", "move_over_0.5_Å": "2 Zn, 1 O and 1 In", "bonds_broken": "1 Zn–O", "bonds_made": "1 Zn–O"}, "atoms_within_3.5_Å_xyz": "In -0.17 1.26 -1.18; In 2.07 0.29 0.11; O -1.57 0.29 -2.44; O 2.47 -1.73 0.71; Zn -2.81 -1.38 0.19; O -0.81 3.06 -0.31; O 1.48 2.04 2.14; O -2.36 -1.42 2.00", "formation_energy_eV": {"r²SCAN": 2.68, "HSE06": 2.41, "DD-PBE0": 2.42, "HISS": 2.61, "HSE06, relaxed": 2.41}, "notes": ["Here or in a minimum beside it the film itself has relaxed for good, for which 0.14 eV, from the search, was added to every method's energy."]}, {"site": "O 139 (InZn3)", "trapped_electrons": {"of_the_highest_filled_level": "In with 3 O has 21% (and gains 0.79 e), Zn with 3 O has 14% (and gains 0.33 e)", "closest_of_those_metals": "In–Zn at 2.63 Å, against 3.42 in the perfect film"}, "film's_change": {"furthest_move": "Zn by 1.37 Å", "move_over_0.5_Å": "7 Zn, 1 Ga, 1 In and 4 O", "bonds_broken": "2 In–O, 1 Ga–O and 7 Zn–O", "bonds_made": "1 Ga–O and 6 Zn–O"}, "atoms_within_3.5_Å_xyz": "In 1.11 -0.05 0.66; Zn -1.06 -1.48 0.25; Zn -0.35 -0.71 -2.13; O -1.55 1.27 -1.26; Zn -1.10 2.08 0.54; O 0.83 2.07 1.03; O 2.90 0.62 -0.41; O -1.37 -1.59 2.16; O -2.94 -0.73 0.15; O -0.83 -2.60 -1.32; O 1.59 -1.37 -2.20; O -1.88 1.59 2.19; O 2.28 -1.32 1.98; Ga -3.23 0.45 -1.22", "formation_energy_eV": {"r²SCAN": 2.96, "HSE06": 2.71, "DD-PBE0": 2.75, "HISS": 3.03, "HSE06, relaxed": 2.7}, "notes": ["Here or in a minimum beside it the film itself has relaxed for good, for which 0.34 eV, from the search, was added to every method's energy."]}], "level_(+2/0)_from_the_conduction_edge_eV": {"r²SCAN": 0.24, "HSE06": -0.03, "DD-PBE0": -0.43, "HISS": -0.39, "HSE06, relaxed": -0.05}, "methods_agree_on_its_sign": false, "notes": ["In the search, the defect was undone at 50 minima of charge +2, and gains of up to 0.83 eV were added back at 73 of all 570.", "In the search's r²SCAN a refused minimum lay 0.19 eV (13% of the long-range barrier) under the lowest site, in a film that had relaxed for good, with the gain that was then known added back. It wasn't kept, as its own or a neighbouring minimum's test found a still lower film, though it may not have taken all that gain."], "run_times": ["rough r²SCAN relaxations of a search, in our DFT code, 82 runs (155 atoms): 154 to 626 s each on 8 vCPUs (AMD EPYC, Intel Xeon).", "relaxations with a learned potential, and not DFT, 2 runs (155 atoms): 88 to 94 s each on one shared H100.", "anneals by molecular dynamics, and relaxations with a learned potential, and not DFT, 2 runs (155 atoms): 304 to 344 s each on one shared H100.", "r²SCAN single points at the search's sites, with the search for lower states, in our DFT code, 6 runs (155 atoms): 38 to 109 s each on one H200.", "r²SCAN single points at the search's sites, with the search for lower states, in our DFT code (155 atoms): 12 s on one H100.", "rough r²SCAN relaxations of a search, in our DFT code, 27 runs (155 to 156 atoms): 9 to 53 s each on one H200.", "r²SCAN relaxation and single point, in our DFT code, 9 runs (155 to 156 atoms): 13 to 21 s each on one H200.", "single points in HSE06, DD-PBE0, HISS, with the search for lower states, in our DFT code, 19 runs (155 to 156 atoms): 35 to 59 s each on one H200.", "HSE06 relaxation and single point, in our DFT code, 9 runs (155 to 156 atoms): 18 to 29 s each on one H200.", "single points in r²SCAN, HSE06, DD-PBE0, HISS, with the search for lower states, in our DFT code (156 atoms): 97 s on one H200.", "single points in HSE06, with the search for lower states, in our DFT code (156 atoms): 31 s on one H200.", "the whole cell's rough r²SCAN force constants, by finite differences, in our DFT code, 14 runs (155 atoms): 104 to 147 s each on one H200.", "r²SCAN saddle search and single point, in our DFT code, 10 runs (155 atoms): 12 to 18 s each on one H200.", "HSE06 saddle search and single point, in our DFT code, 9 runs (155 atoms): 24 to 32 s each on one H200.", "the molecule O₂ in each method, in our DFT code (2 atoms): 50 s on one H200.", "r²SCAN relaxation and single point, in our DFT code, 4 runs (155 to 156 atoms): 203 to 241 s each on 8 vCPUs (AMD EPYC, Intel Xeon).", "single points in HSE06, DD-PBE0, HISS, with the search for lower states, in our DFT code, 5 runs (155 to 156 atoms): 41 to 48 s each on one H100.", "HSE06 relaxation and single point, in our DFT code, 3 runs (155 atoms): 21 to 23 s each on one H100.", "the whole cell's rough r²SCAN force constants, by finite differences, in our DFT code, 7 runs (155 to 156 atoms): 115 to 156 s each on one H100.", "r²SCAN saddle search and single point, in our DFT code (155 atoms): 161 s on 8 vCPUs (AMD EPYC).", "HSE06 saddle search and single point, in our DFT code (155 atoms): 35 s on one H100."]}